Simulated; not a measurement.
{"material": "amorphous Sc₀.₆Mg₀.₄O₁.₁₁N₀.₁₂ on 4H-SiC", "family": "amorphous insulators on GaN and silicon carbide", "design": {"channel": "4H-SiC", "host": "Sc", "guest": "Mg", "share": 0.4, "nitrogen": 0.1}, "what": "one cell of amorphous Sc₀.₆Mg₀.₄O₁.₁₁N₀.₁₂", "formula": "Mg20Sc30N6O56", "method": "Quenched from the melt with the learned potential PET-MAD, which also gave the vibrations, and relaxed with its cell in r²SCAN (our DFT code). The gap with vibrations is from one snapshot, so its difference from the gap at rest is noisy. A gap is at Γ. It passes over one filled level for every 20 anions, and up to as many empty ones that are spread over fewer than ten atoms. The optical permittivity is from r²SCAN in VASP.", "check_against_measurements": {"summary": "Barriers for holes were compared with 18 photoemission values from three groups, mostly of simple oxides on GaN. A change of insulator within one group's values was 0.63 eV off, against 1.03 eV for predicting no change, but among the metal oxides alone it was hardly better than predicting no change. Barriers for electrons failed the same check (1.6 eV off, no better than no change), and oxynitrides, the interface's own dipole and the other properties are unchecked.", "properties": {"barrier for holes": {"bar": "missed, with an error in a change of 0.63 eV, where 0.5 was allowed and predicting no change gives 1.03", "least_change_taken_as_resolved": "0.65 eV"}}, "failed": {"barrier for electrons": "an error in a change of 1.63 eV, against a bar of 0.50 and 1.60 for predicting no change"}}, "known_limit": "Against 12 measured cases on GaN and SiC, ten of this method's conduction edges were within about 0.8 eV, as often high as low. MgO's was about 3 eV too low, and that of an oxide of Al and Ti 1.5 eV too high. So a change in the barrier for electrons between insulators was no better than predicting none.", "caveats": ["By our own rule, a cell is partly crystallised if its cations' strongest Bragg peak is over half a perfect crystal's. Glassy ones have 0.15 to 0.4 of it, and some lie between.", "The hybrid's gaps of these glasses can miss those of real films by about 2 eV either way. Silica's is 9.9 eV against a measured 8.9 (Afanas'ev and Stesmans, 2000), and MgO's barriers on GaN are 2.3 eV for holes and 0.1 for electrons, against a measured 1.2 and 2.8 (Supardan and colleagues, 2019)."], "quench_ps": 14.4, "partly_crystallised": false, "density_g_cm3": 3.288, "optical_permittivity_zz": 3.794, "gap_ev": {"r2scan": 3.355, "hse06": 4.16, "dielectric_dependent_pbe0": 4.995, "dielectric_dependent_pbe0_with_vibrations": 4.897}, "cations": {"Mg": {"anions_around": 4.65, "median_bond_angstrom": 2.044}, "Sc": {"anions_around": 5.433, "median_bond_angstrom": 2.098}}, "largest_force_left_ev_angstrom": 0.045, "structure_from_learned_potential": {"lattice_angstrom": [[11.246, 0.0, 0.0], [0.0, 11.246, 0.0], [0.0, 0.0, 11.246]], "sites_fractional": [["Mg", 0.8501, 0.0161, 0.6889], ["O", 0.5958, 0.3032, 0.6674], ["Sc", 0.0483, 0.4494, 0.31], ["Sc", 0.8084, 0.3993, 0.0389], ["Sc", 0.9758, 0.4945, 0.7726], ["Mg", 0.3296, 0.0223, 0.7931], ["Mg", 0.7251, 0.1313, 0.1097], ["O", 0.703, 0.3296, 0.8928], ["O", 0.4315, 0.41, 0.5458], ["N", 0.1528, 0.2654, 0.1057], ["O", 0.8438, 0.6067, 0.7845], ["Sc", 0.5979, 0.4629, 0.4672], ["Sc", 0.6903, 0.0932, 0.4025], ["O", 0.4974, 0.5987, 0.415], ["O", 0.5978, 0.5422, 0.7914], ["O", 0.1909, 0.3698, 0.3838], ["O", 0.9808, 0.5308, 0.5919], ["Sc", 0.0858, 0.4171, 0.0448], ["O", 0.3597, 0.1943, 0.3793], ["Mg", 0.4098, 0.6725, 0.5742], ["O", 0.9522, 0.4012, 0.9266], ["O", 0.4417, 0.3093, 0.8563], ["Mg", 0.2902, 0.2721, 0.9642], ["Mg", 0.5243, 0.3035, 0.2512], ["O", 0.5688, 0.7591, 0.6027], ["O", 0.7402, 0.9518, 0.0604], ["O", 0.2454, 0.9033, 0.8966], ["O", 0.503, 0.0138, 0.7718], ["O", 0.1444, 0.537, 0.1651], ["O", 0.9146, 0.3724, 0.4183], ["Sc", 0.9981, 0.1814, 0.1602], ["Sc", 0.7181, 0.4239, 0.7292], ["Sc", 0.2772, 0.2881, 0.2351], ["O", 0.3104, 0.6878, 0.9656], ["O", 0.8282, 0.8365, 0.6839], ["Mg", 0.9573, 0.7526, 0.776], ["Mg", 0.0575, 0.6885, 0.2139], ["Sc", 0.0982, 0.0084, 0.9245], ["Sc", 0.8804, 0.8494, 0.5128], ["O", 0.8689, 0.1931, 0.0281], ["N", 0.334, 0.9911, 0.1874], ["O", 0.6481, 0.7734, 0.8708], ["Sc", 0.4913, 0.2333, 0.5182], ["Mg", 0.5168, 0.5914, 0.2315], ["O", 0.379, 0.6951, 0.1906], ["O", 0.7137, 0.5278, 0.5805], ["Mg", 0.2236, 0.4925, 0.7887], ["Mg", 0.991, 0.354, 0.5746], ["Sc", 0.1966, 0.928, 0.5729], ["Sc", 0.4971, 0.9199, 0.6069], ["O", 0.9845, 0.8701, 0.9014], ["Mg", 0.3345, 0.482, 0.4162], ["N", 0.6254, 0.2828, 0.4013], ["O", 0.7247, 0.5105, 0.3277], ["Sc", 0.8497, 0.5626, 0.4587], ["Sc", 0.1317, 0.1947, 0.7174], ["Mg", 0.9482, 0.135, 0.4235], ["O", 0.3284, 0.8409, 0.659], ["Sc", 0.4629, 0.073, 0.0993], ["O", 0.267, 0.6454, 0.4633], ["O", 0.9076, 0.7446, 0.1542], ["O", 0.7784, 0.7292, 0.444], ["O", 0.7441, 0.5559, 0.0547], ["O", 0.4161, 0.2535, 0.1071], ["O", 0.2408, 0.4433, 0.953], ["O", 0.2245, 0.1413, 0.8702], ["O", 0.9937, 0.1006, 0.7909], ["O", 0.3483, 0.5877, 0.7205], ["N", 0.0098, 0.6155, 0.3727], ["O", 0.6684, 0.3132, 0.1437], ["O", 0.0553, 0.1948, 0.5524], ["O", 0.1768, 0.8091, 0.2052], ["O", 0.4984, 0.5162, 0.0504], ["Sc", 0.8639, 0.219, 0.8542], ["Sc", 0.6286, 0.9433, 0.9078], ["O", 0.8302, 0.1586, 0.2776], ["Sc", 0.305, 0.7715, 0.3344], ["Sc", 0.4159, 0.0148, 0.3563], ["Sc", 0.2629, 0.7352, 0.8073], ["O", 0.0879, 0.1299, 0.3151], ["O", 0.1245, 0.3726, 0.717], ["Sc", 0.3235, 0.8376, 0.0743], ["Sc", 0.6965, 0.6961, 0.7167], ["O", 0.1077, 0.637, 0.7842], ["O", 0.0382, 0.0093, 0.0969], ["O", 0.4514, 0.8449, 0.4163], ["O", 0.9326, 0.3832, 0.1771], ["O", 0.3981, 0.4338, 0.2569], ["O", 0.7423, 0.0893, 0.8006], ["O", 0.2553, 0.0843, 0.6361], ["Mg", 0.6153, 0.6162, 0.9521], ["Mg", 0.4638, 0.4419, 0.7246], ["O", 0.4968, 0.9041, 0.0285], ["O", 0.5828, 0.0473, 0.2392], ["Sc", 0.9055, 0.8842, 0.0584], ["N", 0.5389, 0.0582, 0.5013], ["Mg", 0.1607, 0.9824, 0.242], ["O", 0.2368, 0.9409, 0.4088], ["Mg", 0.6147, 0.8796, 0.1628], ["Mg", 0.1926, 0.1942, 0.4477], ["Sc", 0.5853, 0.1824, 0.8023], ["Mg", 0.7745, 0.6439, 0.203], ["N", 0.8334, 0.0226, 0.5026], ["O", 0.0546, 0.8143, 0.5828], ["O", 0.6283, 0.7302, 0.2364], ["O", 0.5874, 0.1336, 0.9794], ["Mg", 0.6039, 0.7416, 0.416], ["Sc", 0.5449, 0.3475, 0.0002], ["O", 0.877, 0.34, 0.7111], ["Sc", 0.0973, 0.645, 0.5253], ["Sc", 0.321, 0.5562, 0.08], ["Sc", 0.7813, 0.3362, 0.3015]]}, "structure_after_r2scan": {"lattice_angstrom": [[11.277, -0.101, -0.081], [-0.101, 11.114, -0.016], [-0.081, -0.016, 11.343]], "sites_fractional": [["Mg", 0.8469, 0.0182, 0.6899], ["O", 0.594, 0.3036, 0.6686], ["Sc", 0.0504, 0.4466, 0.3102], ["Sc", 0.8089, 0.4006, 0.0386], ["Sc", 0.9781, 0.4932, 0.7731], ["Mg", 0.327, 0.0223, 0.792], ["Mg", 0.7245, 0.1315, 0.1109], ["O", 0.7034, 0.3305, 0.8924], ["O", 0.4345, 0.413, 0.5442], ["N", 0.1509, 0.2618, 0.1072], ["O", 0.8444, 0.6034, 0.7828], ["Sc", 0.5997, 0.4657, 0.4654], ["Sc", 0.688, 0.0931, 0.402], ["O", 0.4991, 0.5997, 0.411], ["O", 0.5996, 0.544, 0.7908], ["O", 0.1938, 0.3688, 0.3811], ["O", 0.9808, 0.5307, 0.5925], ["Sc", 0.0854, 0.4151, 0.0467], ["O", 0.3587, 0.1928, 0.383], ["Mg", 0.4107, 0.6693, 0.5758], ["O", 0.9518, 0.4019, 0.9273], ["O", 0.4416, 0.3097, 0.8566], ["Mg", 0.2901, 0.2708, 0.9656], ["Mg", 0.5251, 0.3064, 0.2484], ["O", 0.57, 0.7597, 0.602], ["O", 0.7384, 0.952, 0.0611], ["O", 0.2424, 0.9024, 0.8957], ["O", 0.5002, 0.0145, 0.7722], ["O", 0.1454, 0.5361, 0.1664], ["O", 0.9168, 0.3677, 0.4172], ["Sc", 0.9948, 0.1785, 0.1618], ["Sc", 0.7199, 0.4266, 0.7303], ["Sc", 0.2774, 0.2799, 0.235], ["O", 0.3101, 0.6864, 0.9656], ["O", 0.8318, 0.8361, 0.6841], ["Mg", 0.9576, 0.7517, 0.778], ["Mg", 0.0574, 0.6875, 0.2133], ["Sc", 0.0967, 0.0086, 0.9264], ["Sc", 0.8826, 0.8516, 0.515], ["O", 0.8672, 0.1935, 0.0292], ["N", 0.3295, 0.9995, 0.1847], ["O", 0.6509, 0.7768, 0.8689], ["Sc", 0.4919, 0.2341, 0.5179], ["Mg", 0.5172, 0.5938, 0.2298], ["O", 0.3797, 0.6966, 0.1899], ["O", 0.7162, 0.5289, 0.5808], ["Mg", 0.2261, 0.4913, 0.7932], ["Mg", 0.9864, 0.352, 0.5763], ["Sc", 0.1998, 0.927, 0.5684], ["Sc", 0.4974, 0.9208, 0.6082], ["O", 0.9829, 0.8679, 0.9039], ["Mg", 0.3376, 0.4811, 0.4123], ["N", 0.6254, 0.2834, 0.3999], ["O", 0.7283, 0.5108, 0.3281], ["Sc", 0.8521, 0.5637, 0.4589], ["Sc", 0.1296, 0.1934, 0.7177], ["Mg", 0.9468, 0.1386, 0.422], ["O", 0.3289, 0.8414, 0.6581], ["Sc", 0.4636, 0.0732, 0.0987], ["O", 0.2689, 0.6432, 0.4638], ["O", 0.9081, 0.7456, 0.1575], ["O", 0.7797, 0.73, 0.4455], ["O", 0.743, 0.5575, 0.0545], ["O", 0.4164, 0.2542, 0.1061], ["O", 0.2387, 0.4409, 0.9556], ["O", 0.2233, 0.1411, 0.8691], ["O", 0.9913, 0.1007, 0.7935], ["O", 0.3496, 0.587, 0.7221], ["N", 0.0127, 0.6147, 0.3735], ["O", 0.6693, 0.3136, 0.1428], ["O", 0.0548, 0.1945, 0.5526], ["O", 0.179, 0.8079, 0.2031], ["O", 0.4988, 0.5176, 0.0496], ["Sc", 0.8632, 0.219, 0.8567], ["Sc", 0.626, 0.9468, 0.9093], ["O", 0.8282, 0.1568, 0.2763], ["Sc", 0.306, 0.7675, 0.3341], ["Sc", 0.4144, 0.0156, 0.3537], ["Sc", 0.2651, 0.736, 0.8075], ["O", 0.0867, 0.1284, 0.3166], ["O", 0.1234, 0.3731, 0.7186], ["Sc", 0.3196, 0.8371, 0.0747], ["Sc", 0.6981, 0.6976, 0.7161], ["O", 0.1093, 0.6377, 0.7846], ["O", 0.0354, 0.0076, 0.0972], ["O", 0.4521, 0.8451, 0.4132], ["O", 0.9329, 0.3836, 0.1768], ["O", 0.3986, 0.4332, 0.2545], ["O", 0.7391, 0.0874, 0.8024], ["O", 0.2533, 0.0854, 0.6357], ["Mg", 0.6158, 0.6186, 0.9507], ["Mg", 0.4654, 0.4416, 0.7242], ["O", 0.4934, 0.9032, 0.0297], ["O", 0.5806, 0.0465, 0.2394], ["Sc", 0.902, 0.8823, 0.0571], ["N", 0.5395, 0.0589, 0.5018], ["Mg", 0.1586, 0.9812, 0.2416], ["O", 0.2396, 0.9378, 0.4054], ["Mg", 0.6132, 0.8801, 0.1619], ["Mg", 0.1918, 0.1964, 0.4501], ["Sc", 0.5839, 0.1839, 0.8026], ["Mg", 0.7741, 0.6446, 0.2042], ["N", 0.8314, 0.0244, 0.5029], ["O", 0.057, 0.8148, 0.5788], ["O", 0.631, 0.7321, 0.2375], ["O", 0.5865, 0.1352, 0.9793], ["Mg", 0.6049, 0.7459, 0.4158], ["Sc", 0.5456, 0.3483, 0.9994], ["O", 0.876, 0.3382, 0.7124], ["Sc", 0.1007, 0.6436, 0.5261], ["Sc", 0.3219, 0.5542, 0.0806], ["Sc", 0.7812, 0.336, 0.2999]]}, "run_times": ["r²SCAN and HSE06 on the channel's crystal in our DFT code (8 atoms): 8 s on 16 vCPUs (Intel Xeon).", "melt, quench and vibrations of the glass with PET-MAD, 6 runs (112 atoms): 1,829 to 2,028 s each on 4 vCPUs (AMD EPYC).", "r²SCAN relaxation of the glass in our DFT code, 6 runs (112 atoms): 123 to 579 s each on 16 vCPUs (Intel Xeon).", "levels of the glass in our DFT code, once with HSE06 and twice with dielectric-dependent PBE0, 6 runs (112 atoms): 379 to 785 s each on 16 vCPUs (Intel Xeon).", "melt and quench of the insulator on the channel with PET-MAD, 10 runs (287 atoms): 539 to 2,625 s each on 16 vCPUs (AMD EPYC, Intel Xeon).", "r²SCAN relaxation of the stack in our DFT code, 10 runs (383 atoms): 215 to 644 s each on 16 vCPUs (Intel Xeon)."]}